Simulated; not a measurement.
{"formula": "TiNbRhIr", "space_group": "I-4m2", "property": "electric field gradients and quadrupole couplings", "method": {"name": "r²SCAN", "program": "dft", "known_error": "These runs use the DFT code's usual PAW data, as the ground state did."}, "notes": ["The gradients are for atoms at rest. Vzz is the tensor's principal value of largest size. A coupling is the size of eQVzz/h, for the isotope's tabulated quadrupole moment Q (Stone, IAEA, INDC(NDS)-0833, 2021).", "Spin–orbit coupling is left out, which can move the gradients at and beside Ir. In our tests it moved some heavy elements' by next to nothing, and Bi's in Bi₂Se₃ by over half.", "The gradients are those of the magnetic state, whose order, uneven filling of the orbitals or slight distortion can give a site a gradient or an asymmetry that the structure's symmetry forbids. Where it makes a site's atoms differ, the largest is given. An NQR line leaves out the hyperfine field of that order, which would split it."], "caution": "Some of these results are doubtful; see the notes after them.", "values": {"sites": {"Ti": {"Vzz_1e21_V_per_m2": 0.44, "asymmetry": 0.0, "isotope": "49Ti", "quadrupole_coupling_size_MHz": 2.61, "highest_NQR_line_MHz": 0.56}, "Nb": {"Vzz_1e21_V_per_m2": -0.99, "asymmetry": 0.0, "isotope": "93Nb", "quadrupole_coupling_size_MHz": 7.68, "highest_NQR_line_MHz": 1.28}, "Rh": {"Vzz_1e21_V_per_m2": 3.96, "asymmetry": 0.0}, "Ir": {"Vzz_1e21_V_per_m2": 0.68, "asymmetry": 0.0, "Vzz_axis": "along c", "isotope": "191Ir", "quadrupole_coupling_size_MHz": 13.5, "highest_NQR_line_MHz": 6.75}}}, "structure": {"cell": {"a": 4.094, "c": 7.33}, "sites": [["Ti", "2a", 0, 0, 0], ["Nb", "2b", 0, 0, 0.5], ["Rh", "2c", 0, 0.5, 0.25], ["Ir", "2d", 0, 0.5, 0.75]], "relaxed_in": "r²SCAN", "starting_structure": "a calculated one from the Alexandria database"}, "ground_state": {"method": "r²SCAN", "program": "dft", "energy_above_hull_meV_per_atom": 93, "magnetic_order": "antiferromagnetic", "kind_of_order_is_decided_in_this_method": false}, "notes_on_the_results": {"notes": ["At Ir, a coarser mesh of k-points changes the gradient by 21%.", "By Löwdin's projections in the DFT code, Ir's d orbitals hold 7.94 electrons, and dxy + dx²−y² − (dxz + dyz)/2 − dz² is 0.00, with z along the axis of Vzz. These counts move charge from anions to cations, so they compare only between sites with like neighbours, and to about 0.03 electron. A positive imbalance makes Vzz more positive, but uneven p orbitals, which aren't counted, often outweigh it.", "The gradient at Ir is less sure than the known error says.", "At Ti, Nb and Rh, a coarser mesh of k-points may change the gradient by up to a quarter, or by 0.04 × 10²¹ V/m² where it is small.", "The remaining notes are on the crystal's structure and ground state.", "The magnetic order is undecided, since the lowest states are too close to rank with confidence. DFT often gives a metal weak moments that the real one lacks, so this one's may not be real."]}, "run_times": {"this_property": ["r²SCAN single point with electric field gradients (8 atoms, 3,150 k-points, spin-polarised): 52 s on 16 vCPUs (Intel Xeon).", "r²SCAN single point with electric field gradients on a coarser k-mesh as a check (8 atoms, 1,452 k-points, spin-polarised): 2.3 min on 4 vCPUs (Intel Xeon).", "r²SCAN single point (8 atoms, 1,728 k-points, spin-polarised): 31 s on 16 vCPUs (AMD EPYC).", "Together these used 31 vCPU-minutes."]}}